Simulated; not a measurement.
{"formula": "Zr6TaZn5", "space_group": "Immm", "property": "plasma frequency and Fermi velocity", "method": {"name": "r²SCAN", "program": "The DFT code and BoltzTraP2 26.3.1", "known_error": "In our tests on 28 metals, its plasma frequencies missed the measured ones by 13% in the median and were mostly too high, most of all in the magnets Fe and FeSn, at 1.7 and 2.6 times the measured."}, "notes": ["BoltzTraP2 interpolated the bands from 1173 irreducible k-points. The sums over the Fermi surface are at 300 K, without spin–orbit coupling. The plasma frequency is Drude's, unscreened. All electrons are taken to have one mean free path λ, which isn't calculated. Correlations that make electrons heavier are left out."], "values": {"plasma_frequency_eV": 2.58, "rms_fermi_velocity_1e5_m_per_s": 2.22, "resistivity_times_mean_free_path_1e-16_ohm_m2": 17.4, "lowest_plasma_frequency_eV": 2.5, "highest_plasma_frequency_eV": 2.62, "resistivity_times_mean_free_path_along_best_axis_1e-16_ohm_m2": 16.6, "resistivity_times_mean_free_path_along_worst_axis_1e-16_ohm_m2": 18.4}, "structure": {"cell": {"a": 4.752, "b": 6.657, "c": 14.248}, "sites": [["Zr", "4g", 0, 0.2524, 0], ["Zr", "8l", 0, 0.2497, 0.3329], ["Ta", "2b", 0, 0.5, 0.5], ["Zn", "2c", 0.5, 0.5, 0], ["Zn", "4i", 0, 0, 0.162], ["Zn", "4j", 0.5, 0, 0.3324]], "relaxed_in": "r²SCAN", "starting_structure": "a calculated one from the Alexandria database"}, "ground_state": {"method": "r²SCAN", "program": "dft", "energy_above_hull_meV_per_atom": 48, "magnetic_order": "none"}, "notes_on_the_results": {"notes": ["The plasma frequency is 2.62 eV along b, 2.61 along a and 2.50 along c, with a root mean square of 2.58. On their own k-mesh, these sums have 0.97 states per eV and atom at the Fermi level.", "The resistivity times λ is 16.6 × 10⁻¹⁶ Ω m² along a, 17.2 along b and 18.4 along c, with a harmonic mean of 17.4."]}, "run_times": {"this_property": ["r²SCAN single point with band energies, 7 runs (12 atoms, 192 k-points): from 10 s (bands at 65 k-points) to 36 s (bands at 1,173 k-points) on 16 vCPUs (AMD EPYC), summing to 2.5 min.", "BoltzTraP2, band interpolation and Boltzmann transport, 4 runs (12 atoms, 8 bands): from 3 s (65 irreducible k-points) to 9 s (1,173 irreducible k-points) on 4 vCPUs (AMD EPYC), summing to 19 s.", "Together these used 42 vCPU-minutes."]}}